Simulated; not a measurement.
{"formula": "CaMgAuGa", "space_group": "C2/m", "property": "plasma frequency and Fermi velocity", "method": {"name": "r²SCAN", "program": "The DFT code and BoltzTraP2 26.3.1", "known_error": "In our tests on 28 metals, its plasma frequencies missed the measured ones by 13% in the median and were mostly too high, most of all in the magnets Fe and FeSn, at 1.7 and 2.6 times the measured."}, "notes": ["BoltzTraP2 interpolated the bands from 7192 irreducible k-points. The sums over the Fermi surface are at 300 K, without spin–orbit coupling. The plasma frequency is Drude's, unscreened. All electrons are taken to have one mean free path λ, which isn't calculated. Correlations that make electrons heavier are left out."], "structure": {"cell": {"a": 10.291, "b": 4.499, "c": 7.522, "beta": 95.49}, "sites": [["Ca", "4i", 0.0737, 0, 0.2782], ["Mg", "4i", 0.3465, 0, 0.0607], ["Au", "4i", 0.2184, 0, 0.7224], ["Ga", "4i", 0.3734, 0, 0.4393]], "relaxed_in": "r²SCAN", "starting_structure": "a calculated one from the Open Quantum Materials Database"}, "values": {"plasma_frequency_eV": 4.04, "rms_fermi_velocity_1e5_m_per_s": 5.88, "resistivity_times_mean_free_path_1e-16_ohm_m2": 19.1, "lowest_plasma_frequency_eV": 3.75, "highest_plasma_frequency_eV": 4.37, "resistivity_times_mean_free_path_along_best_axis_1e-16_ohm_m2": 17.4, "resistivity_times_mean_free_path_along_worst_axis_1e-16_ohm_m2": 21.8}, "ground_state": {"method": "r²SCAN", "program": "dft", "energy_above_hull_meV_per_atom": 54, "magnetic_order": "none"}, "notes_on_the_results": {"notes": ["The plasma frequency is 4.37 eV along b, 3.98 at 16° from the normal to the ab plane and 3.75 at 16° from a, with a root mean square of 4.04. On their own k-mesh, these sums have 0.39 states per eV and atom at the Fermi level.", "The resistivity times λ is 17.4 × 10⁻¹⁶ Ω m² along b, 18.8 at 5° from c and 21.8 at 5° from the normal to the bc plane, with a harmonic mean of 19.1."]}, "run_times": {"this_property": ["r²SCAN single point with band energies, 13 runs (8 atoms, 240 k-points): from 9 s (bands at 368 k-points) to 27 s (bands at 124 k-points) on 16 vCPUs, summing to 3.4 min.", "BoltzTraP2, band interpolation and Boltzmann transport, 4 runs (8 atoms, 5 bands): from 5 s (124 irreducible k-points) to 35 s (2,527 irreducible k-points) on 4 vCPUs (AMD EPYC), summing to 54 s.", "BoltzTraP2, band interpolation and Boltzmann transport (8 atoms, 5 bands, 7,192 irreducible k-points): 2.2 min on 32 vCPUs (Intel Xeon).", "Together these used 2.2 vCPU-hours."]}}